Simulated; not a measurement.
{"formula": "Cs2ThF6", "space_group": "Immm", "property": "phonon spectrum", "method": {"name": "harmonic phonons by finite displacements in r²SCAN", "program": "The DFT code for the forces and phonopy 4.13 for the interpolation, with our own scripts for the force constants and sums", "known_error": "In our tests of r²SCAN on insulators without moments, the highest optical frequency at Γ, without any longitudinal shift, was typically 1.3% from the measured one (91 crystals) and the entropy at 298 K 1.2% (62), with nine in ten within about 6 and 4%, but one soft polar mode was 30% too low."}, "notes": ["The force constants are from frozen waves at 12 distinct wavevectors, on a superlattice that is at least 16 Å across.", "The LO–TO splitting is from Born charges and ε∞ found by perturbation theory with r²SCAN.", "The sums over the modes are given whether or not the crystal survives to each temperature, and leave out anharmonicity and thermal expansion.", "An instability between the calculated wavevectors could be missed, as could a weak one to a uniform strain.", "The Debye temperature is that of a Debye spectrum with the same mean frequency, and can lie far from the usual one, which rests on the sound waves.", "The dispersion's lines are in the reciprocal axes of the conventional cell, and run from Γ up to the wave that doubles the primitive cell. At ζ = 0 the longitudinal modes have their shift for that direction.", "Wavevectors q are in the reciprocal axes of the conventional cell.", "The vibrations are calculated without spin–orbit coupling, which can shift them with such heavy atoms.", "The remaining notes are on the crystal's structure and ground state.", "The gap of a halide in r²SCAN is typically 25 to 35% too narrow, by our tests.", "With spin–orbit coupling a gap in r²SCAN is usually too narrow, so it needn't be nearer the real one than the gap without."], "structure": {"cell": {"a": 4.213, "b": 6.904, "c": 13.475}, "sites": [["Cs", "4i", 0, 0, 0.3332], ["Th", "2a", 0, 0, 0], ["F", "4h", 0, 0.3194, 0.5], ["F", "8l", 0, 0.2028, 0.1324]], "relaxed_in": "r²SCAN", "starting_structure": "a calculated one, made by putting other elements into a structure from the Materials Project or the Crystallography Open Database and relaxing it with the learned potential PET-OMat"}, "values": {"has_imaginary_modes": false, "highest_frequency_cm-1": 478, "optical_frequencies_at_gamma_cm-1": [54, 64, 70, 77, 80, 80, 106, 121, 135, 154, 178, 183, 194, 211, 213, 235, 235, 282, 303, 336, 344, 351, 363, 464], "frequencies_at_zone_boundary_cm-1": {"q = (0, 0, 1)": [14, 30, 48, 50, 56, 66, 67, 76, 94, 110, 116, 132, 154, 180, 182, 194, 205, 236, 237, 238, 282, 302, 336, 344, 354, 447, 467], "q = (0, 1/2, 1/2)": [29, 41, 45, 50, 54, 56, 71, 85, 86, 108, 126, 135, 155, 177, 193, 196, 208, 217, 230, 254, 282, 302, 348, 350, 373, 410, 464], "q = (1/2, 0, 1/2)": [37, 53, 56, 66, 69, 73, 80, 82, 102, 111, 112, 121, 142, 169, 199, 202, 218, 236, 237, 257, 280, 309, 342, 343, 345, 360, 477], "q = (1/2, 1/2, 0)": [39, 48, 54, 64, 65, 69, 78, 96, 97, 109, 116, 126, 142, 173, 194, 201, 219, 244, 249, 260, 270, 309, 339, 340, 341, 360, 477]}, "dispersion_cm-1": {"(ζ, 0, 0)": {"ζ = 0": [0, 0, 0, 54, 64, 70, 77, 80, 80, 106, 121, 135, 178, 183, 194, 211, 213, 235, 235, 241, 303, 335, 344, 351, 354, 363, 464], "ζ = 1/2": [37, 48, 60, 65, 69, 74, 81, 82, 101, 110, 112, 121, 142, 169, 197, 203, 218, 237, 238, 257, 279, 309, 342, 343, 347, 358, 477], "ζ = 1": [14, 30, 48, 50, 56, 66, 67, 76, 94, 110, 116, 132, 154, 180, 182, 194, 205, 236, 237, 238, 282, 302, 336, 344, 354, 447, 467]}, "(0, ζ, 0)": {"ζ = 0": [0, 0, 0, 54, 64, 70, 77, 80, 86, 106, 135, 139, 154, 178, 183, 194, 211, 213, 235, 248, 282, 303, 344, 351, 363, 424, 464], "ζ = 1/2": [33, 41, 45, 47, 50, 58, 72, 83, 89, 107, 126, 135, 155, 177, 191, 196, 211, 215, 230, 254, 282, 302, 348, 349, 383, 403, 464], "ζ = 1": [14, 30, 48, 50, 56, 66, 67, 76, 94, 110, 116, 132, 154, 180, 182, 194, 205, 236, 237, 238, 282, 302, 336, 344, 354, 447, 467]}, "(0, 0, ζ)": {"ζ = 0": [0, 0, 0, 54, 64, 70, 77, 80, 99, 106, 121, 135, 154, 178, 183, 194, 211, 230, 235, 237, 282, 303, 335, 344, 351, 451, 464], "ζ = 1/2": [10, 17, 37, 52, 62, 65, 66, 90, 92, 108, 119, 134, 154, 179, 182, 194, 208, 234, 236, 237, 282, 302, 336, 344, 353, 449, 466], "ζ = 1": [14, 30, 48, 50, 56, 66, 67, 76, 94, 110, 116, 132, 154, 180, 182, 194, 205, 236, 237, 238, 282, 302, 336, 344, 354, 447, 467]}}, "density_of_states": {"bin_width_cm-1": 25, "percent_of_modes": [1, 7, 15, 10, 8, 6, 4, 5, 8, 7, 4, 4, 3, 9, 4, 1, 1, 0, 2, 1]}, "mean_frequency_cm-1": 188, "mean_frequency_by_element_cm-1": {"Cs": 67, "Th": 126, "F": 239}, "debye_temperature_of_the_mean_frequency_K": 360, "widest_gap_cm-1": 13, "branch_groups": [{"branches": 26, "range_cm-1": [0, 451], "kinetic_energy_percent": {"F": 65, "Cs": 23, "Th": 12}}, {"branches": 1, "range_cm-1": [464, 478], "kinetic_energy_percent": {"F": 99}}], "zero_point_energy_meV_per_atom": 34.9, "vibrational_free_energy_meV_per_atom": {"50 K": 34, "100 K": 29, "200 K": 8, "298 K": -23, "600 K": -160, "1000 K": -400}, "vibrational_entropy_J_per_K_mol_atoms": {"50 K": 5.5, "100 K": 13.4, "200 K": 25.9, "298 K": 34.6, "600 K": 51.2, "1000 K": 63.8}, "isochoric_heat_capacity_J_per_K_mol_atoms": {"50 K": 8.3, "100 K": 14.8, "200 K": 20.8, "298 K": 22.8, "600 K": 24.4, "1000 K": 24.7}, "isochoric_specific_heat_at_298_K_J_per_g_K": 0.336, "mean_on_site_force_constant_N_per_m": {"Cs": 40, "Th": 353, "F": 77}, "rms_displacement_along_one_axis_at_298_K_Å": {"Cs": 0.139, "Th": 0.101, "F": 0.148}, "rms_displacement_along_one_axis_at_0_K_Å": {"Cs": 0.047, "Th": 0.032, "F": 0.071}, "rms_displacement_by_axis_at_298_K_Å": {"Cs": {"a": 0.139, "b": 0.131, "c": 0.146}, "Th": {"a": 0.087, "b": 0.104, "c": 0.108}, "F": {"a": 0.144, "b": 0.14, "c": 0.158}}}, "ground_state": {"method": "r²SCAN", "program": "dft", "energy_above_hull_meV_per_atom": 18, "magnetic_order": "none"}, "notes_on_the_results": {"notes": ["The optical frequencies at Γ are without the shift of the longitudinal modes, which takes none above the highest.", "The zone's boundary is listed only where a wave doubles the cell. The softest mode there has 43% of its kinetic energy on Th, 39% on Cs and 18% on F, and moves the atoms mostly along a.", "The remaining notes are on the crystal's structure and ground state.", "The crystal lies 18 meV per atom above another structure of this formula, one built by analogy with a form of Rb₂ThF₆, in space group P-62m."]}, "run_times": {"this_property": ["r²SCAN single point, 11 runs (9 atoms, 96 k-points): 17 to 34 s each on 4 vCPUs (Intel Xeon), summing to 5.0 min.", "r²SCAN single point, 82 runs: from 9 s (18 atoms, 48 k-points) to 56 s (36 atoms, 24 k-points) on 16 vCPUs (Intel Xeon), summing to 39 min.", "r²SCAN DFPT permittivity and Born charges with their ground state (9 atoms, 48 k-points, further k-points of its own for the field's response): 21 s on 4 vCPUs (Intel Xeon).", "phonopy, phonon spectrum and thermal properties from given force constants (9 atoms): 4 s on 4 vCPUs (AMD EPYC).", "phonopy, phonon density of states from given force constants (9 atoms): 3 s on 4 vCPUs (AMD EPYC).", "phonopy, phonon dispersion from given force constants (9 atoms): 2 s on 4 vCPUs (AMD EPYC).", "Together these used 11 vCPU-hours."]}}